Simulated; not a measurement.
{"film": "amorphous SiBCN with 8% H", "guest": "Na", "method": "Plane-wave PAW DFT in our DFT code, at Γ, in fixed periodic cells with one added atom of the guest. Many starts were proposed by a learned potential, and r²SCAN found every structure here, with a cutoff of 330 eV, coarse grids and a held total spin. Energies are single points at those structures, with a free spin and the program's search for lower electronic states, in r²SCAN, r²SCAN+rVV10 and PBEsol at 570 eV, and in HSE06 and DD-PBE0 at 510 eV. (The cutoffs are smooth, and the program's warnings quote their upper ends, 10% higher.) Another method may prefer another site, spin or path than r²SCAN's. DD-PBE0 is PBE0 with 1/ε∞ of exact exchange, here 0.27. A full shell with a wide gap was tested for a magnetic state only in r²SCAN. There is no spin–orbit coupling, and no thermal or zero-point term. A cell's highest filled and lowest empty Kohn–Sham levels are given where they lie at the guest, shifted for its images, which can put them outside the gap.", "cells": "The film is modelled by 5 periodic cells, with no surface, which were chosen from 12 for a low energy and a wide gap. Each was built from chosen groups, with no dangling bond, by Wooten, Winer and Weaire's bond switching on our own rough springs, at a chosen 2.3 g/cm³, so its chemistry is assumed, and a deposited film has more defects. The learned potential PET-MAD-S 1.6 then relaxed each, with or without a brief anneal, and kept whichever of 20 or more local disturbances lowered it, and r²SCAN+rVV10 relaxed it to zero stress. This record uses 3 of them. Once relaxed, the first has a threefold Si, a twofold B and two threefold C, and the second a twofold N.", "check_against_measurements": "We found no measured energy of solution or charge level to check these against. Ten ions' bonds in silica, two silicate glasses and As₂Se₃ were a mean of 3.7% from those in X-ray absorption, and mostly too long, which missed our mark of 3%. The measured ions have compensating charges nearby, which these lack, and six are in a glass of another composition.", "known_errors": "Cells scatter by a median 0.14 eV, and in 10 trials another seed's first search moved the stablest energy by a mean of 0.15 eV (each about 6% of a typical one), and at worst by 0.65 eV. In cells four times as large, 9 energies at charge +1 moved by a mean of 0.02 eV (about 1%), 16 at +2 by 0.10 eV (2%), and 10 at higher charges by 0.25 eV (5%), and at worst by 0.53 eV. About a tenth of charged sites have a potential that is centred away from the guest, and can be further off. VASP's r²SCAN, at the same structures, differed from 21 energies of solution by a mean of 0.04 eV (1.5%). A search twice as hard found a site over 0.1 eV lower for 16 of 81 charges, and ended that much higher for 3. Real films have rarer and deeper sites, and other defects, than a few small cells do, and their density may differ.", "film_alone": {"atoms_in_a_cell": {"Si": 28, "B": 24, "N": 54, "C": 8, "H": 10}, "density_g_per_cm3": 2.4, "r²SCAN_permittivity_at_Γ_as_a_median_of_three_cells": {"static": 6.78, "optical": 3.76}, "gap_at_Γ_eV": {"r²SCAN": 2.57, "r²SCAN+rVV10": 2.55, "PBEsol": 2.1, "HSE06": 3.32, "DD-PBE0": 4.23}, "flaws_summed_over_these_cells": {"Si with 3 bonds": 1, "Si with 5 bonds": 1, "B with 2 bonds": 1, "N with 4 bonds": 4, "C with 3 bonds": 2, "N with 2 bonds": 1, "B with 4 bonds": 2}}, "definitions": "An energy of solution is that of moving one atom from its own crystal (bcc Na, relaxed in each semilocal method on a dense mesh), or from the vacuum, to the lowest site found in a cell. Any electrons go to or from the middle of that method's gap. A real contact sets another Fermi level, and each eV higher adds the charge × 1 eV, so a negative energy needn't mean that the metal dissolves. A charge is the whole cell's, and needn't be the guest's oxidation state. Its images are corrected by Kumagai and Oba's scheme. Charges from 0 to +1 were tried. A learned potential relaxed over 100 starts in a cell, in its voids and its bonds, and at each charge r²SCAN relaxed the lowest few and some others. The guest replaces no atom, so a slow reaction with the film could end lower. A charge has values only if r²SCAN leaves no loose electron, hole or spin in the film in at least half of the cells, though the film's own bonds may take up or give a pair of electrons. A level under 0 or over the gap lies in a band. Two of the film's atoms count as bonded up to 0.33 Å over their covalent radii's sum, unless both are Si, Ge, B or P and they share two or more N, O or C neighbours. A bond is listed as broken or made only if their distance also changes by over 0.5 Å, and a metal's contacts with metals, Si or Ge aren't listed.", "stablest_charge_at_mid-gap": {"r²SCAN": "+1", "r²SCAN+rVV10": "+1", "PBEsol": "+1", "HSE06": "+1", "DD-PBE0": "+1"}, "its_mean_energy_of_solution_eV": {"from_its_crystal": {"r²SCAN+rVV10": -1.38, "PBEsol": -1.34}, "from_the_free_atom": {"r²SCAN+rVV10": -2.51, "PBEsol": -2.5, "HSE06": -2.44, "DD-PBE0": -2.47}}, "references'_moments_μB": {"the_free_atom": 1.0}, "methods_agree_on": {"the_sign_from_its_crystal": true, "the_sign_from_the_free_atom": true}, "by_charge": {"+1": {"mean_from_its_crystal_eV": {"r²SCAN+rVV10": -1.38, "PBEsol": -1.34}, "mean_from_the_free_atom_eV": {"r²SCAN+rVV10": -2.51, "PBEsol": -2.5, "HSE06": -2.44, "DD-PBE0": -2.47}, "r²SCAN_lowest_sites": {"cell 1": {"charge_correction_in_that_eV": 0.21, "film's_bonds_changed": {"made": {"B–N": 1}}, "neighbours_Å": "H 2.45, C 2.69, N 2.77, N 2.80, B 2.82, N 2.94, Si 2.98", "guest's_Bader_charge_e": 0.89, "cell's_moment_μB": 0}, "cell 2": {"from_its_crystal_eV": -1.47, "charge_correction_in_that_eV": 0.16, "film's_bonds_changed": {"broken": {"Si–N": 1, "B–C": 1, "B–N": 1}, "made": {"B–N": 3}}, "neighbours_Å": "N 2.44, N 2.46, N 2.56, N 2.60, N 2.62", "guest's_Bader_charge_e": 0.88, "cell's_moment_μB": 0, "atoms_within_3.6_Å_of_the_guest_xyz": "N 1.07 1.52 1.59; N -1.96 1.35 0.63; H -1.66 1.87 -0.19; N -0.05 0.04 -2.55; N 0.97 -2.06 -1.26; N 2.34 1.08 -0.48; B 2.37 1.37 0.92; B 0.42 2.72 1.09; Si -0.25 -1.70 -2.55; B 2.28 -1.41 -1.51; H -0.84 0.51 -3.00; N 0.79 -2.46 1.92; Si 1.07 -3.08 0.23; B -1.84 2.13 1.85; Si 1.00 0.77 3.16; N -0.09 -0.64 3.37; N -2.59 -2.29 0.50"}, "cell 3": {"charge_correction_in_that_eV": 0.28, "film's_bonds_changed": "none", "guest's_Bader_charge_e": 0.89, "cell's_moment_μB": 0, "atoms_within_3.6_Å_of_the_guest_xyz": "N -1.42 0.62 1.77; H -1.01 -0.21 2.21; N 1.53 1.95 0.13; N -2.46 -0.48 -0.60; H 1.15 2.19 -0.78; N 2.49 -0.74 0.17; N -1.09 -2.39 0.04; B -1.89 -1.72 -0.98; B -2.67 0.14 1.00; B 0.20 -3.04 -0.19; B 2.21 -1.79 1.24; Si 2.99 1.02 -0.02; C 1.20 -3.02 1.08; Si -0.99 1.97 2.80"}}}}, "charges_with_no_value": {"0": "In r²SCAN much of the spin lies in the film, away from the guest, in most or all of the cells."}, "doubts": ["Some of these results are doubtful; see the notes after them."], "notes_on_the_results": {"doubts": ["At charge +1 in cell 1, the guest binds to or undoes a flaw of the cell's own (B with 2 bonds, C with 3 bonds), which may hold some of the charge, and may be rarer in a real film.", "At charge +1 in cell 1, the film ends 0.06 eV lower in r²SCAN once the guest is taken out again, and that gain isn't counted.", "At charge +1 in cell 2, the guest binds to or undoes a flaw of the cell's own (N with 2 bonds), which may hold some of the charge, and may be rarer in a real film.", "At charge +1 in cell 2, the film ends 2.03 eV lower in r²SCAN once the guest is taken out again, and that gain isn't counted."]}, "run_times": ["the guest's starting places, by geometry alone, 3 runs: 9 s each on 4 vCPUs (AMD EPYC).", "relaxations with a learned potential, and not DFT, 12 runs (125 atoms): 7 to 36 s each on one shared H100.", "relaxations at each charge, in r²SCAN at the searches' cutoff, in our DFT code, 3 runs (125 atoms): 505 to 683 s each on 8 vCPUs (AMD EPYC).", "single points in r²SCAN, then r²SCAN+rVV10, then PBEsol, with the search for lower states, in our DFT code, 6 runs (124 to 125 atoms): 41 to 183 s each on 8 vCPUs (AMD EPYC, Intel Xeon).", "single points in HSE06, then DD-PBE0, with the search for lower states, in our DFT code, 6 runs (124 to 125 atoms): 13 to 22 s each on one H200.", "relaxations of the film with the guest taken out, in r²SCAN at the searches' cutoff, in our DFT code, 4 runs (124 atoms): 41 to 118 s each on 4 vCPUs (AMD EPYC).", "single points in r²SCAN, with the search for lower states, in our DFT code, 3 runs (124 atoms): 52 to 103 s each on 8 vCPUs (AMD EPYC, AMD EPYC 9755, Intel Xeon).", "relaxations at each charge, in r²SCAN at the searches' cutoff, in our DFT code: 3 s on 4 vCPUs (AMD EPYC).", "the free atom in r²SCAN, in our DFT code (1 atoms): 24 s on 8 vCPUs (AMD EPYC).", "the free atom in r²SCAN+rVV10, in our DFT code (1 atoms): 30 s on 8 vCPUs (AMD EPYC).", "the free atom in PBEsol, in our DFT code (1 atoms): 10 s on 8 vCPUs (AMD EPYC).", "the free atom in HSE06, in our DFT code (1 atoms): 23 s on 8 vCPUs (AMD EPYC).", "the free atom in DD-PBE0, in our DFT code (1 atoms): 23 s on 8 vCPUs (AMD EPYC).", "the guest's own crystal, relaxed in r²SCAN, in our DFT code (1 atoms): 10 s on 8 vCPUs (AMD EPYC).", "the guest's own crystal, relaxed in r²SCAN+rVV10, in our DFT code (1 atoms): 10 s on 8 vCPUs (AMD EPYC).", "the guest's own crystal, relaxed in PBEsol, in our DFT code (1 atoms): 8 s on 8 vCPUs (AMD EPYC)."]}